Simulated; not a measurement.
{"formula": "BaSr3Ti4O12", "space_group": "P4/mmm", "property": "barrier to an ion's migration", "of": {"ion": "Ba", "charge": 2, "mechanism": "vacancy", "path": "the easiest"}, "method": {"name": "HSE06 in a supercell, on paths from nudged elastic bands in the learned potential PET-MAD", "program": "The DFT code, with UPET 0.3.1 and ASE 3.30 for the paths", "known_error": ""}, "notes": ["The barrier is the least energy, above the lowest form of one isolated vacancy, at which the hops that were found join into an endless path. The energy to make the vacancy, its binding to other defects, and zero-point motion are left out.", "The supercell has 80 atoms and repeats every 7.9 Å, with the crystal's lattice held. The vacancy is made by removing Ba²⁺, against a uniform background charge, so no polaron goes with it. The lattice is r²SCAN's, and HSE06's own could give another barrier. The potential has no notion of charge, so its own energies may be those of another charge.", "The potential's own figures and the size corrections come from structures that the learned potential PET-MAD relaxed and DFT didn't. The potential was trained on r²SCAN, and has no notion of charge.", "Each energy has its own size correction, for the strain between the defect and its periodic copies, which the potential finds in a cell of 320 atoms. By a sum over point charges, the charge's interaction with its copies makes the barrier too high by about 3.4 eV divided by the static permittivity, which wasn't calculated.", "HSE06 samples the supercell's whole zone with one special k-point.", "The search follows a limited number of forms and hops, and can miss a lower path.", "Fixed settings of the search for hops, unless a run says otherwise: BFGS relaxes the defect's forms to 0.015 eV/Å or for 150 steps, whichever comes first. Each hop is first relaxed halfway along, in up to 5 of the roomiest ways past the atoms in between. Only hops that may bear on a barrier, and a few more, get a band, by one of those ways. Another way gets one only if its middle lies below that band's top, so a lower way can be missed. A band starts with 5 to 9 images between its ends, and has springs of 1 eV/Å² and the improved tangent. FIRE moves it to 0.3 eV/Å or for 25 steps, and then, with its top image climbing and looser limits for the others, to 0.04 eV/Å or for 80 steps. A band that passes a resting place is split there. A top image that hasn't settled is then moved on its own, by BFGS. A hop is given up if its ends relax to other places, if over 0.12 eV/Å is left on its top image, or if an atom jumps over 2.2 Å between images. In a larger cell BFGS relaxes each form and saddle to 0.01 eV/Å or for 110 steps, with a saddle kept from moving along its unstable mode, or along its band if none is found. It counts as lost there if its fastest atom's distance to one of its 4 nearest neighbours changes by over 0.3 Å. Any band still running 120 minutes into the search is stopped, and so is any relaxation at 180 minutes.", "Fixed settings of the denser bands in PET-MAD: up to 12 hops that still have no saddle, and may decide the easiest path or the barrier that was asked for, get such bands from two starts, and keep the lower. Those have 7 to 35 images between their ends, whatever number the run has set, and springs of 5 eV/Å². FIRE moves them whole for up to 250 steps, and only then do their top images climb, by BFGS. They are given up 220 minutes into the search, and in this potential the search's other two limits on time are 180 minutes longer than usual.", "Fixed settings of DFT's correction of a hop: it takes up to 10 quasi-Newton steps, which start from the potential's force constants and move no atom over 0.2 Å. They end once the next is predicted to change the energy by under 0.02 eV, or 0.06 after the last that is allowed, and that change is added. A saddle whose first forces reach 0.15 eV/Å (rms) is also tested by a step off it, if any step is left. HSE06 takes its own such steps after the semilocal functional's, from that one's geometry and force constants wherever it has settled the cell.", "The remaining notes are on the crystal's structure and ground state.", "The gap in r²SCAN is typically 20 to 30% too narrow, by our tests."], "caution": "Some of these results are doubtful; see the notes after them.", "values": {"barrier_eV": 4.46, "path_crosses_the_crystal": "in the ab plane", "hops_calculated_in_DFT": [{"between": "two Ba sites", "length_Å": 3.93, "direction": "along a", "saddle_above_the_lowest_form_eV": 4.46}], "neighbours_of_the_moving_ion": {"at_the_limiting_saddle": "4 O at 2.33 to 2.52 Å and 4 Ti at 2.95 to 3.17 Å", "nearest_other_atom_there": "O at 3.18 Å", "nearest_O_there_had_they_not_moved": "1.77 to 2.33 Å", "nearest_O_when_it_is_on_its_lattice_site": "12 at 2.78 to 2.84 Å"}, "size_correction_in_the_barrier_eV": 0.01, "by_the_learned_potential_alone": {"barrier_eV": 4.84, "energies_along_the_limiting_hop_without_size_correction_eV": [0.0, 0.37, 1.93, 3.86, 4.83, 3.87, 2.0, 0.47, 0.0], "limiting_hop_bows_by_Å": 0.2}}, "structure": {"cell": {"a": 3.929, "c": 15.716}, "sites": [["Ba", "1a", 0, 0, 0], ["Sr", "1b", 0, 0, 0.5], ["Sr", "2g", 0, 0, 0.2524], ["Ti", "2h", 0.5, 0.5, 0.1288], ["Ti", "2h", 0.5, 0.5, 0.3762], ["O", "1c", 0.5, 0.5, 0], ["O", "1d", 0.5, 0.5, 0.5], ["O", "2h", 0.5, 0.5, 0.2522], ["O", "4i", 0, 0.5, 0.1305], ["O", "4i", 0, 0.5, 0.3762]], "relaxed_in": "r²SCAN", "starting_structure": "a calculated one from the Materials Project"}, "ground_state": {"method": "r²SCAN", "program": "dft", "energy_above_hull_meV_per_atom": 4, "magnetic_order": "none"}, "notes_on_the_results": {"notes": ["In PET-MAD the perfect supercell is slightly unstable: relaxed from small random shifts, its atoms end up to 0.11 Å from their sites, and its energy falls by 1.2 meV per atom, or 0.09 eV in all. The hops are those of the distorted supercell, with one of each kind standing for the rest.", "For comparison, r²SCAN by the DFT code puts the limiting saddle 4.75 eV above the same form of the vacancy, with the same correction for the cell's size, where HSE06 has 4.46.", "On the vacancy as r²SCAN had relaxed it, HSE06 found forces of 0.07 eV/Å (rms), and took 1 step, which moved atoms by up to 0.03 Å. On the saddle as r²SCAN had relaxed it, HSE06 found forces of 0.13 eV/Å (rms), and took 1 step, which moved atoms by up to 0.03 Å.", "The potential's own barrier is rough, as any over 3 eV is, since a potential learns few cells that are so squeezed.", "In the supercell the potential has 4.83 eV for the saddle that limits its own easiest path, and on the same structures, with no atom moved, a second potential, PET-OMat, has 4.82 eV."]}, "run_times": {"this_property": ["HSE06 single point, 5 runs: from 13 s (20 atoms, 36 k-points) to 53 s (79 atoms, 1 k-point, charged cell) on 16 vCPUs (AMD EPYC), summing to 3.5 min.", "r²SCAN single point, 5 runs: from 8 s (20 atoms, 36 k-points) to 25 s (79 atoms, 1 k-point, charged cell) on 4 vCPUs (AMD EPYC), summing to 1.7 min.", "The learned potential PET-MAD, relaxations and nudged elastic bands for a vacancy's hops, then single points of the smaller cell in PET-OMat (79 atoms, at least 1 path, minima and saddles relaxed again with 319 atoms): 8.2 min on 16 vCPUs (AMD EPYC).", "The learned potential PET-MAD, finite-difference Hessian to precondition DFT's steps, 2 runs (79 atoms): 65 to 66 s each on 4 vCPUs (Intel Xeon).", "Together these used 3.4 vCPU-hours."]}}